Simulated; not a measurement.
{"material": "amorphous In₄₃Sn₃₂Al₂₅ oxide", "nominal_atomic_percent": {"Al": 9.4, "In": 16.17, "O": 62.41, "Sn": 12.03}, "how_its_cells_were_made": "The learned potential PET-MAD-S 1.6 cooled 6 melts of about 102 atoms (starting temperature 3700 K) at 80 to 82 K/ps, with its pressure corrected to DFT's, to 45% of their starting temperature, and then to 300 K in a few ps. VASP, in r²SCAN+rVV10 without spin, then relaxed each glass's atoms and volume at 0 K. Springs kept the hot anions from pairing. So fast a quench leaves more disorder than a real glass has, and the composition may really crystallise or unmix.", "cells": 6, "density": {"method": "The volume that VASP's r²SCAN+rVV10 gave after the learned potential's quench.", "known_error": "It was 4% from the measured density (root mean square) in 45 oxide glasses and dense films.", "g_per_cm3": 6.04}, "thermal_conductivity": {"method": "Calculated by the harmonic theory of Allen and Feldman, in r²SCAN+rVV10 without spin, by our plane-wave PAW DFT code. That relaxed each cell's atoms again at its volume, to 0.003 eV/Å, and found its force constants by perturbation theory, at 500 eV and Γ. They were interpolated to 4×4×4 wavevectors, with the long-ranged forces of the Born charges. A mode's diffusivity sums its couplings to the others by the heat flux, and we gave that sum's delta function a Gaussian's standard deviation of 1.1 to 1.2 meV, which is four spacings of the lower half of the modes. The modes have Bose–Einstein statistics, and the structure is frozen at every temperature. Anharmonicity, the long free paths of sound waves, any electrons' heat and a film's interfaces are left out.", "known_error": "It usually reads low, and it failed its check on films. For about 55 bulk oxide glasses at room temperature, it gave a median 0.8 of the measured value, and 0.65 to 1.1 for eight in ten. About a quarter of those were measured as diffusivities, which we multiplied by our own heat capacities. For 19 oxide and nitride films the median was 0.8 too, but that range was 0.5 to 1.6, and it predicted the changes between one laboratory's films no better than assuming none. In–Zn and In–Ga–Zn oxides read 0.45 to 0.75, and no oxide of Hf or Zr could be checked. Other temperatures are nearly unchecked, and the cold values can be much lower still, as Si₃N₄'s was at 100 K.", "numerical_tests": "In tests on three to fourteen oxide cells each, other k-points, a higher cutoff or HSE06 moved the value at 300 K by under 2%. Twice the atoms moved Al₂O₃'s by 2%, and SiO₂'s by −1 ± 8%. VASP's force constants, with our own sum, agreed within 3% in two cells.", "at_300_k_w_per_m_k": 0.795, "its_standard_error_over_the_cells": 0.02, "by_cell_at_300_k_w_per_m_k": {"1": 0.853, "2": 0.81, "3": 0.733, "4": 0.774, "5": 0.813, "6": 0.787}, "thermal_diffusivity_at_300_k_mm2_per_s": 0.322, "by_temperature_w_per_m_k": {"100 K": 0.416, "150 K": 0.562, "200 K": 0.667, "250 K": 0.742, "300 K": 0.795, "400 K": 0.861, "500 K": 0.898, "600 K": 0.92}}, "minimum_thermal_conductivity": {"method": "Cahill and Pohl's formula, for comparison, with the speeds of sound from Voigt's averages of VASP's r²SCAN+rVV10 elastic constants. For those a learned potential proposed how the ions follow a strain.", "known_error": "For about 75 oxides and nitrides, the value at 300 K was a median 1.0 times the measured one, and 0.7 to 1.6 for eight in ten. Such cells' Young's moduli average about a fifth under the measured ones, so the speeds are probably a tenth low.", "longitudinal_and_transverse_speeds_km_per_s": [5.38, 2.79], "at_300_k_w_per_m_k": 1.0, "at_high_temperature_w_per_m_k": 1.1}, "thermodynamics": {"method": "Our harmonic sums over the same r²SCAN+rVV10 modes of our DFT code, at constant volume.", "known_error": "They weren't checked against measurements. They leave out anharmonicity, expansion, the glass transition and the configurational entropy.", "heat_capacity_j_per_g_k": {"100 K": 0.167, "150 K": 0.251, "200 K": 0.319, "250 K": 0.37, "300 K": 0.409, "400 K": 0.458, "500 K": 0.487, "600 K": 0.504}, "vibrational_entropy_at_300_k_j_per_k_and_mole_of_atoms": 19.3, "zero_point_energy_mev_per_atom": 70.4}, "vibrations": {"method": "Our sums over the same harmonic r²SCAN+rVV10 modes and Allen–Feldman diffusivities of our DFT code, with the cells pooled. A participation ratio is 1 where all atoms share a mode's energy equally.", "known_error": "They weren't checked against measurements. In four cells of various glasses, VASP's wavenumbers agreed within about 5 cm⁻¹ (root mean square). So small a cell describes the lowest band poorly, and overstates a localised mode's participation ratio.", "columns": ["per cent of the modes", "their mean diffusivity in mm²/s", "per cent of the conductivity at 300 K", "their mean participation ratio at Γ", "per cent of the infrared intensity at Γ, by the Born charges of every cell"], "by_wavenumber_per_cm": {"0 to 50": [1.4, 0.901, 5.3, 0.17, 0.3], "50 to 100": [7.2, 0.507, 15.0, 0.23, 1.2], "100 to 150": [9.8, 0.436, 17.3, 0.28, 1.8], "150 to 200": [8.9, 0.389, 13.7, 0.35, 4.0], "200 to 250": [8.4, 0.314, 10.0, 0.38, 5.7], "250 to 300": [7.2, 0.262, 6.9, 0.39, 6.0], "300 to 350": [6.6, 0.231, 5.2, 0.35, 6.7], "350 to 400": [6.5, 0.225, 4.7, 0.32, 8.0], "400 to 450": [6.3, 0.237, 4.4, 0.29, 9.8], "450 to 500": [6.4, 0.255, 4.5, 0.31, 11.5], "500 to 550": [6.1, 0.262, 4.1, 0.28, 10.8], "550 to 600": [5.7, 0.244, 3.2, 0.25, 8.5], "600 to 650": [5.2, 0.219, 2.4, 0.23, 7.0], "650 to 700": [4.6, 0.182, 1.6, 0.19, 5.8], "700 to 750": [4.0, 0.146, 1.0, 0.14, 4.5], "750 to 800": [3.0, 0.132, 0.6, 0.11, 4.3], "800 to 850": [1.8, 0.082, 0.2, 0.05, 2.4], "850 to 900": [0.9, 0.058, 0.1, 0.03, 1.7], "900 to 950": [0.1, 0.009, 0.0, 0.02, 0.1]}}, "dielectric_response": {"method": "Perturbation theory in r²SCAN+rVV10 by our DFT code, on a shifted 2×2×2 mesh, with the ions' part from the harmonic modes at Γ. One soft mode can dominate that part in a cell, so these are medians over every cell.", "known_error": "These weren't themselves checked against measurements. In 356 oxide cells both constants were a median 2% above those of a method in VASP, whose static constant erred by about 25% against measured oxides. That one was 1.6 to 1.8 times too high for five of nine films with much La or Zr, and only 0.4 to 0.6 of the four highest measured constants, those of Nb₂O₅, SrTa₂O₆, LaLuO₃ and a bismuth borate.", "electronic_dielectric_constant": 4.0, "static_dielectric_constant": 15.7, "mean_born_charges_e": {"Al": 2.87, "In": 3.32, "O": -2.06, "Sn": 3.97}}, "run_times": ["r²SCAN+rVV10 relaxation, perturbation theory with a field and Allen–Feldman sums in our DFT code, 6 runs (101 to 104 atoms): 525 to 685 s each on 16 vCPUs (AMD EPYC)."]}